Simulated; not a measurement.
{"fragment": "Br", "formula": "Br", "face": "TaSi₂(10-12)", "about": "Part of a network of reactions for the thermal atomic layer deposition of TaSi2 on itself. The slab was cut from the crystal at rev-vdW-DF2's lattice (a = 4.800, c = 6.586 Å), and is 7.6 Å thick, with its lowest 52% of atoms held and Si outermost. In rev-vdW-DF2 it had the lowest surface energy of 24 endings of 6 low-index faces that aren't polar, each in its smallest cell, at chemical potentials midway between those of the film's equilibria with its two neighbouring solids. In rev-vdW-DF2's tests of this slab with Cl, CO and an adatom, a finer k-mesh than the energies' moved an energy of adsorption by up to 0.009 eV (0.6%), a wider cell (where the site was the same) by 0.01 eV (0.7%), and more held layers by 0.06 eV (3.8%), where the percentages are of those energies' mean size.", "method": "Plane-wave PAW DFT. rev-vdW-DF2 made the structures and vibrations, from starts that learned potentials proposed, and r²SCAN+rVV10, optB88-vdW and RPBE are single points on those structures. optB88-vdW is close kin to rev-vdW-DF2, so their agreement shows little, and RPBE has no dispersion, so it binds large fragments too weakly. A star marks what is adsorbed. Each fragment is alone in its cell on a clean face, where a film that grows is crowded and rough. Energies are electronic, with no zero-point energy unless they say so. The slab is Ta27Si60, with its lowest 45 atoms held, in a cell of 1.53 nm² by 22.5 Å, with a dipole correction. Its k-mesh is 2×2 shifted for structures and 3×3 shifted for energies, which are extrapolated from a Gaussian smearing of 0.2 eV. Each energy had a search for lower electronic states. rev-vdW-DF2's also tested for a magnet, and the other methods have spin only where it found one. Free molecules and solids were relaxed in rev-vdW-DF2 too, in cells and meshes of their own, and each method has one cutoff for them and the slab. Atoms count as bonded within 1.22 times the sum of their covalent radii plus 0.1 Å, and hollows of different stacking aren't told apart. Wavenumbers are with the slab held still, so by the reduced mass the stretch of a bond to one of its atoms is too low, by up to about half where that atom is much the lighter.", "search": "The learned potential PET-MAD relaxed 32 starts, which were made by docking it at random sites. Another learned potential relaxed 48 more starts. DFT relaxed 3 of the proposed structures.", "known_errors": ["Against 9 binding energies of H, O and small molecules on Ru, Rh and Ir, derived from measurements, the mean absolute error was 0.33 eV (29% of the mean size) in rev-vdW-DF2, 0.49 (43%) in r²SCAN+rVV10, 0.33 (29%) in optB88-vdW and 0.29 (25%) in RPBE. In rev-vdW-DF2, all of them were too strong. RPBE's error is mostly that of NH₃ and two alkanes, which it binds too weakly or not at all. In rev-vdW-DF2, 7 differences between them of over 0.2 eV (0.61 on average) were 25% off, and 100% had the right sign. So rev-vdW-DF2 missed our pass mark (0.2 eV and 25%, with differences under 50% off and 85% right in sign). Trends between faces are barely tested. No measured case had a halogen, a precursor or a large ligand, or was on Mo or a compound.", "A random 75 early fragments were searched again, about three times as hard and from another seed. In rev-vdW-DF2 that found a state over 0.1 eV lower (3% of a mean formation energy) in 6 of them, by at most 0.8 eV. The larger ones among them had had about 50 to 65 starts on PET-MAD, where later ones have 112."], "adsorption_energy_eV": {"reaction": "Br(g) → Br*", "unpaired_electrons_in_the_gas": 1, "rev-vdW-DF2": -3.16, "r²SCAN+rVV10": -3.28, "optB88-vdW": -3.12, "RPBE": -2.62, "range": "0.66 eV, 22% of their mean size (0.16 eV without RPBE)", "signs": "agree"}, "formation_energy_eV": {"reaction": "HBr(g) → Br* + 0.5 H2(g)", "rev-vdW-DF2": -1.48, "r²SCAN+rVV10": -1.59, "optB88-vdW": -1.49, "RPBE": -1.03, "range": "0.56 eV, 40% of their mean size (0.11 eV without RPBE)", "signs": "agree"}, "desorption": {"about": "Whole, by detailed balance with an ideal gas, assuming that every collision sticks with no barrier, on 15 sites a nm². It may react sooner. The adsorbate's atoms vibrate harmonically on a rigid slab, with imaginary modes and those under 50 cm⁻¹ raised to that, which understates the entropy of what is loosely bound.", "°C": [200, 300, 400], "rev-vdW-DF2_zero_point_change_on_adsorbing_eV": 0.02, "free_energy_of_adsorption_at_10_Pa_eV": {"rev-vdW-DF2": [-2.16, -1.95, -1.74], "r²SCAN+rVV10": [-2.28, -2.07, -1.86], "optB88-vdW": [-2.11, -1.91, -1.7], "RPBE": [-1.62, -1.41, -1.21]}, "log10_rate_constant_per_s": {"rev-vdW-DF2": [-19.0, -13.2, -9.2], "r²SCAN+rVV10": [-20.3, -14.3, -10.1], "optB88-vdW": [-18.6, -12.9, -8.9], "RPBE": [-13.3, -8.5, -5.2], "range": [7.0, 5.8, 4.9], "range_without_RPBE": [1.7, 1.4, 1.2]}}, "in_rev-vdW-DF2": {"bonded": "Br to 1 Si and 1 Ta", "bonds_to_the_slab_Å": {"Br1–Si(s)": [2.38], "Br1–Ta(s)": [2.77]}, "bader_charge_e": -0.57, "work_function_eV": {"clean": 4.94, "with_it": 4.83}, "d_band_centre_of_the_bonded_atoms_when_clean_eV": 0.62, "largest_move_of_a_slab_atom_Å": 0.2, "wavenumbers_cm-1": "59 98 163", "poses_and_their_eV_above_it_on_the_structures_mesh": [["Br to 1 Si and 1 Ta", 0.0], ["Br to 1 Si and 1 Ta", 0.04], ["Br to 1 Si", 0.41]], "structure_Å": "Br1 0.00 0.00 1.71; Ta(s) 1.25 0.26 -0.75; Si(s) -1.16 -1.02 -0.10"}, "run_times": ["a search for a fragment's poses with the learned potential PET-MAD (88 atoms): 83 s on 16 vCPUs (AMD EPYC).", "relaxations with a learned potential, and not DFT (88 atoms): 5 s on one shared H100.", "rev-vdW-DF2 relaxation of a slab, 4 runs (87 to 88 atoms): 36 to 116 s each on 16 vCPUs (AMD EPYC).", "rev-vdW-DF2 single point on a slab, with a search for lower electronic states, 3 runs (87 to 88 atoms): 24 to 359 s each on 16 vCPUs (AMD EPYC).", "r²SCAN+rVV10 single point on a slab, with a search for lower electronic states, 2 runs (87 to 88 atoms): 109 to 235 s each on 16 vCPUs (AMD EPYC).", "optB88-vdW single point on a slab, with a search for lower electronic states, 2 runs (87 to 88 atoms): 45 to 94 s each on 16 vCPUs (AMD EPYC).", "RPBE single point on a slab, with a search for lower electronic states, 2 runs (87 to 88 atoms): 39 to 74 s each on 16 vCPUs (AMD EPYC).", "rev-vdW-DF2 force constants of an adsorbate by finite differences in the DFT code (88 atoms): 146 s on 16 vCPUs (AMD EPYC)."]}